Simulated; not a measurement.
{"formula": "Nb2CAs", "space_group": "P6_3/mmc", "property": "sound speeds, the Debye temperature, and rough estimates of the thermal conductivity", "method": {"name": "Christoffel's equation for sound, starting from the crystal as relaxed in revPBE", "program": "dft", "run_in": "revPBE", "by_quantity": ["Debye temperature, longitudinal speed of sound, transverse speed of sound: revPBE, from the elastic constants"], "in_general": "The elastic constants, from strained cells in the ground state's own method, give the speeds and the Debye temperature. Cahill's model gives the conductivity of a glass, and Slack's formula a rough one for the crystal, with no scattering calculated and the anharmonicity guessed from Poisson's ratio. In our test on 51 measured crystals, with r²SCAN's elastic constants, Slack's was typically off by a factor of 2.6, either way. The ground state's own program gives the stresses. Our own scripts fit the elastic constants to them, and apply the published formulas."}, "values": {"longitudinal_sound_speed_of_a_polycrystal_in_km/s": 6.78, "shear_sound_speed_of_a_polycrystal_in_km/s": 3.9, "Debye_mean_of_the_sound_speeds_in_km/s": 4.3, "highest_sound_speed_in_any_direction_in_km/s": 7.16, "lowest_sound_speed_in_any_direction_in_km/s": 3.34, "acoustic_impedance_of_a_polycrystal_in_MRayl": 52.6, "Debye_temperature_from_the_elastic_constants_in_K": 524, "least_lattice_thermal_conductivity_at_300_K_by_Cahill's_model_in_W/(m_K)": 1.13, "lattice_thermal_conductivity_at_300_K_by_Slack's_formula_in_W/(m_K)": null}, "structure": {"cell": {"a": 3.347, "c": 12.034}, "sites": [["Nb", "4f", "1/3", "2/3", 0.594], ["C", "2a", 0, 0, 0], ["As", "2c", "1/3", "2/3", 0.25]], "relaxed_in": "revPBE", "starting_structure": "a calculated one from the Materials Project"}, "notes_on_the_results": {"notes": ["Sound, from the elastic constants by the DFT code's revPBE: in a polycrystal 6.78 km/s lengthwise and 3.90 in shear, from a bulk modulus of 199 GPa, a shear modulus of 118 GPa and a density of 7.76 g/cm³. Its acoustic impedance is 52.6 MRayl.", "The three waves' speeds in km/s are 6.44, 4.52 and 3.72 along a; 6.52, 4.52 and 4.52 along c. Over all directions they range from 3.34 to 7.16.", "Debye temperature: 524 K, from a mean speed of 4.30 km/s, which is over the single crystal's directions and weights the slowest waves most.", "Cahill's model gives 1.13 W/(m K) at 300 K for the conductivity that its lattice would have as a glass, which is roughly the least that it could have.", "In revPBE it is a metal, whose electrons carry and scatter heat, so Slack's estimate is left out."]}, "run_times": {"this_calculation": ["revPBE relaxation in a fixed cell for the elastic constants, 4 runs (8 atoms, 2,400 k-points): from 13 s (3 steps) to 56 s (5 steps) on 16 vCPUs (AMD EPYC), summing to 1.9 min."]}}